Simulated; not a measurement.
{"material": "amorphous Si₈₅H₈C₇ at 2.114 g/cm³", "nominal_atomic_percent": {"C": 7.0, "H": 8.0, "Si": 85.0}, "how_its_cells_were_made": "Learned potentials (NEPs) cooled 6 melts of about 105 atoms (starting temperature 2400 to 2500 K) at 5.3 to 89 K/ps, at the stated density. Of several coolings of each, the amorphous one of lowest energy was annealed by the learned potential PET-MAD. The amorphous ones were 5 from NEP89 and 1 from the NEP fitted to PBEsol. VASP, in r²SCAN+rVV10 without spin, then relaxed each glass's atoms at 0 K. Springs hindered gas molecules from forming while it was hot. The density is an input. So fast a quench leaves far more dangling bonds than a real film has, and the composition may really crystallise or unmix.", "cell": "Number 6 of 6. One cell's values scatter about the glass's.", "atoms_in_the_cell": {"C": 7, "H": 8, "Si": 88}, "structure": {"method": "A learned potential's quench, last relaxed in r²SCAN+rVV10 by our DFT code.", "cubic_cell_side_angstrom": 12.628, "positions_angstrom": {"C": [[10.64, 0.09, 0.98], [9.85, 12.05, 8.59], [9.52, 9.83, 0.04], [12.59, 9.65, 1.0], [8.69, 12.48, 11.4], [11.63, 11.58, 11.17], [11.16, 1.21, 0.38]], "H": [[8.66, 6.06, 3.45], [2.85, 8.45, 5.88], [0.86, 7.16, 5.82], [1.01, 11.9, 2.35], [3.67, 6.49, 6.07], [10.38, 9.11, 2.51], [2.15, 4.9, 6.74], [1.19, 1.59, 1.18]], "Si": [[8.79, 6.93, 10.97], [0.34, 0.23, 7.61], [2.23, 6.62, 12.52], [8.3, 2.63, 0.82], [10.84, 6.54, 1.28], [8.69, 9.15, 7.62], [2.5, 11.43, 11.63], [6.93, 1.53, 9.64], [4.85, 4.19, 7.85], [4.07, 11.25, 4.83], [10.87, 10.75, 9.65], [0.11, 3.05, 4.48], [3.39, 8.99, 2.6], [10.05, 2.87, 6.89], [3.46, 0.8, 5.56], [9.63, 11.23, 6.89], [12.05, 10.93, 6.53], [5.61, 7.88, 2.75], [9.34, 9.22, 10.86], [4.97, 0.67, 2.09], [10.38, 2.6, 10.02], [7.1, 12.0, 12.3], [12.21, 9.36, 8.3], [5.6, 8.63, 9.31], [8.25, 12.17, 9.58], [8.6, 1.74, 11.28], [8.95, 3.13, 4.84], [8.42, 6.36, 0.61], [1.52, 4.5, 0.8], [1.31, 8.24, 1.43], [9.04, 4.19, 8.56], [5.34, 5.51, 2.3], [8.32, 11.85, 3.29], [4.81, 10.99, 2.63], [3.79, 0.76, 0.02], [7.84, 12.26, 5.52], [1.19, 1.91, 10.65], [1.31, 4.11, 9.69], [3.93, 4.3, 3.8], [2.6, 9.45, 4.8], [4.81, 2.03, 4.08], [1.39, 1.81, 6.17], [10.56, 12.42, 2.8], [1.23, 3.9, 7.36], [6.04, 2.17, 7.58], [12.53, 10.9, 2.52], [4.6, 5.36, 5.81], [4.04, 12.03, 9.21], [4.55, 6.5, 0.28], [6.93, 4.53, 0.73], [0.4, 10.42, 11.89], [1.85, 12.62, 9.56], [10.67, 2.83, 1.23], [11.87, 0.86, 11.32], [10.08, 11.56, 12.27], [1.3, 8.96, 9.96], [1.93, 6.56, 10.18], [10.82, 1.04, 8.27], [6.98, 9.96, 2.73], [6.98, 1.9, 5.38], [1.52, 4.55, 3.14], [0.28, 9.87, 4.63], [10.71, 6.37, 5.93], [3.63, 4.78, 9.84], [2.03, 2.28, 0.14], [5.35, 0.36, 10.93], [10.25, 5.96, 9.46], [10.76, 2.17, 3.49], [11.75, 4.47, 10.5], [10.55, 7.67, 7.89], [5.47, 5.01, 11.4], [6.96, 5.26, 8.16], [10.82, 8.9, 1.08], [6.74, 6.38, 6.06], [11.82, 4.29, 6.29], [3.54, 9.88, 9.94], [0.2, 6.62, 2.84], [4.94, 0.12, 7.26], [8.69, 5.59, 4.87], [6.49, 7.87, 0.59], [12.4, 7.59, 4.88], [7.55, 9.94, 9.57], [6.61, 6.59, 10.05], [11.82, 4.67, 0.22], [7.65, 9.87, 0.48], [7.26, 0.65, 1.66], [6.0, 10.92, 6.16], [6.47, 8.66, 6.99]]}}, "density": {"method": "It's an input.", "g_per_cm3": 2.11}, "pressure": {"method": "The static pressure at that density, in r²SCAN+rVV10 by our DFT code.", "known_error": "It was within 1.5 GPa of VASP's in 19 films. It depends on the quench, and isn't a prediction of a deposited film's stress.", "gpa": -2.3}, "thermal_conductivity": {"method": "Calculated by the harmonic theory of Allen and Feldman, in r²SCAN+rVV10 without spin, by our plane-wave PAW DFT code. That relaxed the cell's atoms again at its volume, to 0.003 eV/Å, and found its force constants by perturbation theory, at 500 eV and the k-point (¼, ¼, ¼). They were interpolated to 4×4×4 wavevectors. The long-ranged forces of the Born charges are left out in this cell, where the filled and empty levels at that k-point, which may be a defect's, lie within 0.5 eV, and the levels there are smeared by 0.05 eV. A mode's diffusivity sums its couplings to the others by the heat flux, and we gave that sum's delta function a Gaussian's standard deviation of 1.1 meV, which is four spacings of the lower half of the modes. The modes have Bose–Einstein statistics, and the structure is frozen at every temperature. Anharmonicity, the long free paths of sound waves, any electrons' heat and a film's interfaces are left out.", "known_error": "It failed its check, and can read far too low. For 17 films of silicon nitride, silicon and carbon at room temperature, it gave a median 0.7 of the measured value, and 0.4 to 1.0 for eight in ten. It told them apart no better than one constant does. Hydrogenated silicon came out at a third of the measured value, and a bulk diamond-like carbon at under a tenth. Three carbon films read 0.8 to 1.5 at room temperature, and 0.4 to 0.9 at 100 K.", "cautions": ["Some of these results are doubtful; see the notes after them."], "at_300_k_w_per_m_k": 0.648, "along_x_y_and_z_at_300_k_w_per_m_k": [0.702, 0.689, 0.551], "by_temperature_w_per_m_k": {"100 K": 0.39, "150 K": 0.512, "200 K": 0.582, "250 K": 0.622, "300 K": 0.648, "400 K": 0.675, "500 K": 0.689, "600 K": 0.697}, "notes_on_the_results": {"cautions": ["In this cell, halving or doubling the Gaussian changes the value at 100 K by 16%."]}}, "run_times": ["r²SCAN+rVV10 relaxation, perturbation theory and Allen–Feldman sums in our DFT code (103 atoms): 1,376 s on 16 vCPUs (AMD EPYC)."]}